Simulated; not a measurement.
{"formula": "ZrMnPd14", "space_group": "P4/mmm", "property": "magnetic ground state among collinear orders", "method": {"name": "r²SCAN", "program": "dft", "known_error": "On metals of V to Ni other than oxides and halides in our tests, it told rightly whether a magnet has a net moment or is an antiferromagnet in 82 of 96, made strong magnets' net moments 14% too large on average, and gave moments to 13 of 22 that have no magnetic order. Its competing phases and elements may have used any of our builds. Put on one zero, their energies agreed within 0.13 meV per atom in nine of ten, but about one magnetic run in fifty ended in another state."}, "notes": ["The moments are spins alone, and a site's is that within a sphere whose radius is about 0.4 of its atom's shortest bond.", "A label such as Pd2 counts that element's sites, in the structure's order.", "Moments that are too large can reverse the polarisation's sign, as they do in iron.", "In our tests r²SCAN made most magnetic metals' net moments too large, a few by over half. A weak moment can be several times too large, and even a large one may not be real."], "caution": "Some of these results are doubtful; see the notes after them.", "values": {"magnetic_order": "ferromagnetic", "kind_of_order_is_decided_in_this_method": false, "net_moment_μB_per_formula_unit": 5.67, "magnetisation_T": 0.27, "site_moments_μB": {"Zr": -0.05, "Mn": 4.21, "Pd2": 0.12, "Pd3": 0.15, "Pd4": 0.12, "Pd5": 0.11}, "spin_polarisation_at_fermi_level_percent": -21, "list_of_orders": [{"order": "parallel spins", "energy_meV_per_magnetic_atom": 0}, {"order": "spins opposed in none of the Mn–Mn pairs at 5.56 Å and all at 7.86 Å", "energy_meV_per_magnetic_atom": 5.8}, {"order": "spins opposed in half of the Mn–Mn pairs at 5.56 Å and half at 7.86 Å", "energy_meV_per_magnetic_atom": 6.7}, {"order": "spins opposed in all of the Mn–Mn pairs at 5.56 Å and none at 7.86 Å", "energy_meV_per_magnetic_atom": 10.1}]}, "structure": {"cell": {"a": 5.564, "c": 7.862}, "sites": [["Zr", "1a", 0, 0, 0], ["Mn", "1c", 0.5, 0.5, 0], ["Pd", "1b", 0, 0, 0.5], ["Pd", "1d", 0.5, 0.5, 0.5], ["Pd", "2e", 0, 0.5, 0.5], ["Pd", "2f", 0, 0.5, 0], ["Pd", "8r", 0.2505, 0.2505, 0.248]], "relaxed_in": "r²SCAN", "starting_structure": "a calculated one from the Alexandria database"}, "ground_state": {"method": "r²SCAN", "program": "dft", "energy_above_hull_meV_per_atom": 24}, "notes_on_the_results": {"notes": ["By their coarse meshes of k-points, the list's energies can be several meV off.", "The polarisation is averaged over about 0.1 eV, and is negative since it favours the minority spin.", "The magnetic order is undecided, since the lowest states are too close to rank with confidence. One of them has opposed spins and no net moment, and the values are for another.", "This is the lowest state found from seven collinear starts. The list's distances and energies, per Mn, are from rougher runs with fewer k-points, on the structure relaxed from parallel spins. With the full k-points, and relaxed only where that promised a gain, the best other state lies 3.1 meV per Mn higher. The list leaves out further states, from +10.3 up."]}}